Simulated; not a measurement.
{"material": "amorphous Fe₄₄Co₂₇Ta₁₇Nb₁₂", "nominal_atomic_percent": {"Co": 27.0, "Fe": 44.0, "Nb": 12.0, "Ta": 17.0}, "how_its_cells_were_made": "The learned potential PET-OMat-S 1.0 cooled 4 melts of about 100 atoms (starting temperature 1900 to 2100 K) at 15 to 17 K/ps, with its pressure corrected to DFT's, to 45% of their starting temperature, and then to 300 K in a few ps. VASP, in r²SCAN at one k-point, with collinear spin from a ferromagnetic start, then relaxed each glass's atoms and volume at 0 K. So fast a quench leaves more disorder than a real glass has, and the composition may really crystallise or unmix.", "cell": "Number 2 of 4. One cell's values scatter about the glass's.", "atoms_in_the_cell": {"Co": 27, "Fe": 44, "Nb": 12, "Ta": 17}, "structure": {"method": "A learned potential's quench, relaxed in r²SCAN by VASP.", "cubic_cell_side_angstrom": 10.998, "positions_angstrom": {"Co": [[4.2, 0.63, 8.87], [7.31, 1.12, 6.13], [6.43, 0.75, 10.42], [4.41, 6.22, 5.17], [4.31, 7.43, 1.36], [3.91, 3.36, 1.2], [10.8, 7.19, 2.95], [8.5, 6.72, 10.19], [9.74, 2.35, 7.18], [1.14, 1.07, 6.25], [0.69, 9.72, 6.04], [5.46, 2.36, 5.52], [9.69, 0.18, 2.43], [9.07, 0.08, 10.33], [7.3, 9.31, 10.49], [2.55, 10.49, 7.42], [2.63, 5.12, 6.64], [0.67, 4.67, 10.08], [9.88, 4.13, 0.62], [0.18, 9.49, 10.36], [10.48, 2.36, 9.97], [8.36, 6.52, 7.56], [7.8, 10.43, 3.97], [8.89, 10.87, 7.51], [1.32, 3.02, 0.63], [4.05, 5.25, 2.87], [9.93, 8.36, 6.66]], "Fe": [[2.11, 5.94, 4.19], [2.13, 3.76, 2.88], [6.43, 6.43, 6.29], [9.08, 3.23, 4.85], [10.56, 5.06, 3.89], [10.49, 6.38, 8.43], [4.39, 6.9, 10.0], [0.89, 0.11, 3.68], [4.39, 6.5, 7.65], [8.16, 1.82, 8.84], [4.64, 2.49, 3.28], [2.39, 1.49, 2.38], [6.22, 4.38, 4.43], [9.82, 4.8, 6.52], [3.99, 8.01, 3.73], [1.53, 8.53, 4.11], [7.57, 4.86, 0.45], [1.85, 1.75, 9.32], [7.5, 10.75, 1.47], [3.58, 3.9, 4.87], [6.21, 3.61, 1.97], [0.49, 5.19, 1.79], [2.61, 7.79, 6.25], [6.41, 7.88, 8.62], [2.99, 1.49, 4.69], [5.51, 0.93, 1.64], [2.92, 10.14, 5.06], [5.9, 2.99, 10.58], [4.73, 0.37, 6.58], [2.39, 8.24, 10.85], [8.99, 6.32, 1.75], [8.37, 4.26, 2.79], [6.56, 7.29, 0.3], [4.99, 4.36, 6.82], [3.64, 8.74, 8.61], [6.27, 8.19, 4.44], [2.08, 7.26, 2.11], [0.99, 8.63, 8.25], [5.74, 2.33, 8.16], [8.03, 8.23, 2.94], [5.86, 9.15, 2.18], [5.21, 5.22, 0.49], [2.26, 10.4, 9.9], [0.68, 9.29, 1.83]], "Nb": [[10.99, 0.3, 8.44], [0.05, 6.97, 10.9], [2.65, 5.46, 0.49], [7.54, 3.8, 6.77], [5.36, 10.79, 4.18], [8.56, 6.34, 4.8], [0.74, 3.76, 7.91], [6.33, 5.24, 9.03], [6.58, 10.56, 8.33], [3.51, 1.3, 0.12], [3.1, 9.98, 2.1], [10.01, 9.14, 4.17]], "Ta": [[3.18, 2.38, 7.07], [0.44, 6.57, 6.04], [7.47, 1.85, 3.48], [9.29, 8.95, 0.94], [6.33, 6.28, 2.71], [4.89, 8.78, 6.4], [0.83, 3.29, 5.2], [9.74, 0.77, 5.2], [10.53, 2.56, 2.7], [2.06, 6.42, 8.73], [7.74, 9.16, 6.13], [9.18, 8.77, 8.92], [0.42, 0.62, 0.59], [9.09, 4.32, 9.2], [3.54, 3.94, 9.36], [4.85, 9.57, 10.76], [8.34, 2.18, 0.68]]}}, "density": {"method": "The volume that VASP's r²SCAN gave after the learned potential's quench.", "known_error": "Against 31 measured amorphous metals it was 3% high on average, and its root-mean-square error in a change was 9%.", "g_per_cm3": 10.3}}